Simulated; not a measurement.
{"formula": "La6ZnSn2", "space_group": "P-62m", "property": "relaxed structure and formation energy", "method": {"name": "r²SCAN", "program": "dft", "known_error": "On alloys and other crystals with few anions or none in our tests, it missed measured formation enthalpies by 0.05 eV per atom and volumes by 1.5% on average. Its competing phases and elements may have used any of our builds. Put on one zero, their energies agreed within 0.13 meV per atom in nine of ten, but about one magnetic run in fifty ended in another state."}, "notes": ["DFT took every step of the relaxation. No distortion of lower symmetry was looked for, except any that an order of spins or orbitals brings, so the crystal may be unstable against one.", "The values with spin–orbit coupling rest on a further run, with no atom moved and the spins started along c. All the others leave it out.", "The hull is built from a list of measured and predicted phases of these elements, in the same method. Most of those were relaxed by a learned potential and then loosely by DFT, which in a few left the potential's cell as it was.", "The states at the Fermi level are averaged over about 0.1 eV.", "A label such as La1 counts that element's sites, in the structure's order.", "The formation energy is relative to double hcp La, hcp Zn and grey Sn.", "Our list of phases has no other structure of this formula, so none was compared.", "r²SCAN puts grey tin, the reference for Sn, about 0.1 eV per atom too far below white tin, the metal (against the real difference in Mehl et al., arXiv:2010.07168). So a metal's formation energy can be about 0.1 eV too high for each Sn atom, as our fit to measured intermetallics also finds, with a wide scatter. That changes its energy above the hull only where elemental Sn is a competing phase.", "r²SCAN can give a metal moments that are too large, or that the real one lacks, and can choose the wrong order."], "structure": {"cell": {"a": 8.377, "c": 4.795}, "sites": [["La", "3f", 0.4378, 0, 0], ["La", "3g", 0.7802, 0, 0.5], ["Zn", "1a", 0, 0, 0], ["Sn", "2d", "1/3", "2/3", 0.5]], "relaxed_in": "r²SCAN", "before_relaxation": {"source": "a calculated one from the Alexandria database", "space_group": "P-62m", "cell": {"a": 8.366, "c": 4.77}, "sites": [["La", "3f", 0.4381, 0, 0], ["La", "3g", 0.776, 0, 0.5], ["Zn", "1a", 0, 0, 0], ["Sn", "2d", "1/3", "2/3", 0.5]]}}, "values": {"formation_energy_eV_per_atom": -0.567, "energy_above_hull_meV_per_atom": 6, "cohesive_energy_eV_per_atom": 4.08, "band_gap_eV": 0.0, "states_at_fermi_level_per_eV_per_atom": 0.73, "unenhanced_sommerfeld_coefficient_mJ_per_K2_per_mol_of_atoms": 1.72, "density_g_per_cm3": 6.48, "volume_Å3_per_atom": 32.38, "magnetic_order": "ferromagnetic", "kind_of_order_is_decided_in_this_method": true, "net_moment_μB_per_formula_unit": 2.25, "formation_energy_with_spin_orbit_eV_per_atom": -0.569, "band_gap_with_spin_orbit_eV": 0.0, "states_at_fermi_level_with_spin_orbit_per_eV_per_atom": 0.73, "dimensions_of_bonding": 3, "is_polar": false, "nearest_neighbours_Å": {"La–Zn": 3.02, "La–Sn": 3.37}, "neighbours": {"La1": "4 Sn at 3.44 Å, 1 Zn at 3.67 Å and 6 La (2 at 3.74 and 4 at 3.98 Å)", "La2": "2 Zn at 3.02 Å, 8 La (2 at 3.19, 2 at 3.74 and 4 at 3.98 Å) and 2 Sn at 3.37 Å", "Zn": "9 La (6 at 3.02 and 3 at 3.67 Å)", "Sn": "9 La (3 at 3.37 and 6 at 3.44 Å) [tricapped trigonal prism]"}, "lowest_mixture_of_other_formulas": [{"formula": "La5Sn3", "space_group": "P6_3/mcm", "share_of_atoms": 0.444, "formation_energy_eV_per_atom": -0.832, "structure_is_from": "the Materials Project"}, {"formula": "La2Zn", "space_group": "I4/mmm", "share_of_atoms": 0.333, "formation_energy_eV_per_atom": -0.242, "structure_is_by_analogy": true}, {"formula": "La3Sn", "space_group": "Pm-3m", "share_of_atoms": 0.222, "formation_energy_eV_per_atom": -0.556, "structure_is_from": "the Materials Project"}], "energy_above_that_mixture_meV_per_atom": 6, "lower_form_from_a_second_start": {"space_group": "P-62m", "cell": {"a": 8.648, "c": 4.606}, "sites": [["La", "3f", 0.4204, 0, 0], ["La", "3g", 0.7583, 0, 0.5], ["Zn", "1a", 0, 0, 0], ["Sn", "2d", "1/3", "2/3", 0.5]]}}, "notes_on_the_results": {"notes": ["Started from a learned potential's guess instead, DFT relaxes the crystal into another form, with space group P-62m and 33.15 Å³ per atom, which is 4 meV per atom lower. That form is ferromagnetic, with moments of up to 0.36 μB within atomic spheres.", "Neighbours in that form: La1 has 4 Sn at 3.47 Å, 1 Zn at 3.64 Å and 6 La (2 at 3.72 and 4 at 3.91 Å). La2 has 2 Zn at 3.11 Å, 2 Sn at 3.35 Å and 8 La (2 at 3.62, 2 at 3.72 and 4 at 3.91 Å). Zn has 9 La (6 at 3.11 and 3 at 3.64 Å). Sn has 9 La (3 at 3.35 and 6 at 3.47 Å).", "The other values and the later notes are of the crystal, and not of that form."]}, "run_times": {"relaxation_and_ground_state": ["The learned potential PET-MAD, first guess at the structure, which DFT may not use (9 atoms): 11 s on 4 vCPUs (AMD EPYC).", "r²SCAN single point, 14 runs: from 13 s (9 atoms, 200 k-points, light settings) to 83 s (9 atoms, 396 k-points, spin-polarised) on 4 vCPUs (AMD EPYC), summing to 10 min.", "r²SCAN single point, 17 runs (spin-polarised): from 26 s (9 atoms, 225 k-points, light settings) to 2.0 min (18 atoms, 216 k-points) on 16 vCPUs, summing to 17 min.", "r²SCAN relaxation, 10 runs (spin-polarised): from 20 s (9 atoms, 200 k-points, 3 steps) to 3.9 min (18 atoms, 72 k-points, 11 steps) on 16 vCPUs (AMD EPYC), summing to 18 min.", "r²SCAN single point with band energies (9 atoms, 432 k-points, bands at 88 k-points, spin-polarised): 51 s on 16 vCPUs (AMD EPYC).", "r²SCAN single point with density of states (9 atoms, 96 k-points, 768-point k-mesh for the density of states, spin-polarised): 23 s on 16 vCPUs (AMD EPYC).", "r²SCAN+SOC single point with density of states (9 atoms, 96 k-points, 768-point k-mesh for the density of states): 71 s on 16 vCPUs (AMD EPYC).", "Together these used 11 vCPU-hours."]}}